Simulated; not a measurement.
{"formula": "HgCd3Cl8", "space_group": "R-3m", "property": "point defect", "of": {"defect": "Hg vacancy"}, "method": {"name": "r²SCAN+rVV10 supercell at one k-point, searched from several starting structures in PBEsol, corrected for its size, and set against HSE06's band edges", "program": "VASP 6.6.1, with our DFT code for the band edges and the permittivity, and pydefect 0.10.1 for the correction"}, "notes": ["Charges from +2 to −2 were calculated, in a supercell of 48 atoms whose images lie 10.6 Å apart. There, at one mean-value k-point, away from Γ, VASP relaxed 26 defect structures with PBEsol, and then, with r²SCAN+rVV10, the best at each charge that the defect held. A relaxation stops, often at its first step in the second functional, once it is predicted to gain under 4 meV more in the first or 8 meV in the second, and that gain is counted. One that runs out of steps may have up to 50 meV left. The size correction (after Kumagai and Oba) uses a static permittivity of 4.0 to 8.5 by axis.", "At a charge of 0 or above, the vacancy's holes can bond the anions around it in many ways. So further starting structures brought those anions together, or moved one towards the empty site. The most promising new structures, if any, were also relaxed in r²SCAN+rVV10, and count where it finds them clearly lower. A still lower one isn't ruled out.", "The remaining notes are on the crystal's structure and ground state.", "The gap of a halide in r²SCAN+rVV10 is typically 25 to 35% too narrow, by our tests."], "caution": "Some of these results are doubtful; see the notes after them.", "values": {"host_band_gap_eV": 3.78, "stable_charges": [1, 0, -2], "further_charges_may_be_stable": true, "transition_levels": [{"charges": "+1/0", "above_valence_band_eV": 0.54, "below_conduction_band_eV": 3.23}, {"charges": "0/-2", "above_valence_band_eV": 1.32, "below_conduction_band_eV": 2.46}], "formation_energy_with_fermi_level_at_valence_band_top_eV": {"+2": 2.9, "+1": 2.8, "0": 3.34, "-1": 4.73, "-2": 5.97}, "formation_energy_with_fermi_level_in_mid_gap_eV": 2.2, "growth_for_these_energies": {"chemical_potentials_from_elements_at_0_K_eV": {"Hg": -0.42}, "in_equilibrium_with": ["the phases into which the crystal would decompose, in its place", "solid HgCl₂ from the Materials Project", "solid HgCl from the Materials Project"]}, "unpaired_electrons": {"+1": 1, "0": 0, "-2": 0}, "capture_of_a_carrier": {"charge_before": 0, "captures": "electron", "zero_phonon_line_eV": 2.39, "relaxation_energy_eV": 2.69, "mean_phonon_energy_meV": null, "huang_rhys_factor": null, "classical_barrier_to_nonradiative_capture_eV": null, "emission_peak_if_radiative_eV": null, "emission_width_at_300_K_eV": null}}, "structure": {"cell": {"a": 7.7, "c": 17.432}, "sites": [["Hg", "3a", 0, 0, 0], ["Cd", "9e", 0.5, 0, 0], ["Cl", "6c", 0, 0, 0.2511], ["Cl", "18h", 0.1641, 0.8359, 0.5838]], "relaxed_in": "r²SCAN+rVV10", "starting_structure": "a calculated one from the Alexandria database"}, "ground_state": {"method": "r²SCAN+rVV10", "program": "our DFT code", "energy_above_hull_meV_per_atom": 8, "magnetic_order": "none"}, "notes_on_the_results": {"notes": ["Aligned by the mean electrostatic potential, HSE06's valence-band top lies 0.55 eV below r²SCAN+rVV10's, and its conduction-band bottom 0.35 eV above r²SCAN+rVV10's, whose gap is 2.88 eV with the supercell's settings. These values leave out spin–orbit coupling, which narrows the ground state's gap by 0.04 eV. Unless it is said below, a deep level stays put while those edges move, so its depth changes by that edge's shift.", "The level (0/−2) takes more than one electron at once, but there the charge −1 lies 0.07 eV higher, so near that a negative U isn't shown.", "At a charge of −2, its 6 nearest Cl (at first 2.68 Å away) move about 0.1 Å outwards. At a charge of 0, one Cl atom nearby moves 2.2 Å, into the empty site, and then has 1 Cl at 2.07 Å. At a charge of +1, with one unpaired electron and 87% of the atoms' spin on three Cl, one Cl atom nearby moves 2.4 Å, into the empty site, and then has 2 Cl at 2.10 to 2.54 Å.", "At a charge of +2 it or the atoms near it can rearrange, but the best such structure that was found misses being stable by 0.10 eV where it comes nearest: one Cl atom nearby moves 2.5 Å, into the empty site, and then has 4 Cl at 2.20 to 2.47 Å.", "By these energies the crystal can't form from Cl₂ at 1000 K and 1 bar (−1.20 eV for Cl), so, of the growths that its competing phases allow, the one that needs the least of that gas is taken, whether or not it is the best. These energies put the crystal 8 meV per atom above its competing phases of other formulas, which is within the functional's error, so it is taken as level with them, which narrows the chemical potentials' range or fixes them.", "At a charge of 0 the defect can capture an electron from the conduction-band bottom, which frees 2.39 eV. The atoms then rearrange, by 17.9 amu^½ Å in mass-weighted distance, and give 2.69 eV to phonons, which is more than that, so it gives off no light. Of that relaxation, 0.12 eV is the correction for the cell's size, mostly for the ions' polarisation beyond it. The motion and its forces are only those within the cell. An atom moves by 1.5 Å or more, so that distance is too long if a like site lies nearer. By the forces that set off that motion, the phonons' mean energy is 18 meV, and so the Huang–Rhys factor is 147. The two states' parabolas cross 0.01 eV up, which is the classical barrier to capture without light. Any error in HSE06's gap passes into these energies. This capture is at the level (0/−1), 1.39 eV above the valence-band top and 2.39 eV below the conduction-band bottom. That isn't among the levels above, since the state at a charge of −1 misses being stable by 0.07 eV where it comes nearest. In that state, with one unpaired electron and 93% of the atoms' spin on two Cl, its 6 nearest Cl (at first 2.68 Å away) move by up to 0.2 Å outwards and 0.5 Å inwards. One pair of parabolas doesn't describe so long a move, so the phonons' energy, the Huang–Rhys factor and the barrier can't be trusted. The electron is taken from its band's edge, though by this method it first traps itself in this crystal, by 0.49 eV, which would lower the zero-phonon line by as much. In our tests in GaN, this method's emission peaks were 0.15 to 0.9 eV too low.", "With the Fermi level less than 0.79 eV below the conduction-band bottom its energy is below zero, so it would form until it had pushed the Fermi level back.", "The level (+1/0) lies inside r²SCAN's own valence band, and would leave the gap if it moved with that edge to HSE06's. By this method, the last hole at a charge of +1 is bound hardly more deeply, if at all, than one that traps itself in the perfect crystal, which gains 0.43 eV with its self-interaction avoided. So it may belong or pass to the host, and that charge may not be stable. Only the nearest neighbours are listed, so longer bonds may be left out. HSE06 often makes so wide a gap too narrow, by a few tenths of an eV or, in the widest, by over 2 eV, so levels may lie further from one edge or both than is given, and one just inside the true gap may be missed. The edges' error also passes into the formation energies of charged states, and of those with a shallow or localised carrier."], "on_the_method": {"known_error": "This sort of defect wasn't checked systematically, but donors' levels deeper than 0.1 eV were 0.4 eV from measured ones on average, and anion vacancies' 0.6 eV; formation energies were 0.5 eV off for Schottky and Frenkel pairs, nearly all in halides, and a like calculation of neutral oxygen vacancies was 0.8 eV off."}}, "run_times": {"this_property": ["Our DFT code, r²SCAN single point, 2 runs (12 atoms): 9 s (50 k-points) and 17 s (5×5×5 k-mesh) on 4 vCPUs (Intel Xeon).", "Our DFT code, r²SCAN single point with band energies, 3 runs (12 atoms): from 5 s (50 k-points, bands at 4 k-points) to 10 s (50 k-points, bands at 49 k-points) on 4 vCPUs, summing to 23 s.", "Our DFT code, HSE06 single point with band energies (12 atoms, 50 k-points, bands at 1 k-point): 35 s on 16 vCPUs (AMD EPYC).", "Our DFT code, r²SCAN DFPT Γ-point phonons, permittivity and Born charges with their ground state (12 atoms, 4×4×4 k-mesh, further k-points of its own for the field's response): 29 s on 16 vCPUs (AMD EPYC).", "pydefect, finite-size charge corrections, 25 runs: 2 to 3 s each on 4 vCPUs, summing to 59 s.", "Its runs, timed or not, include those on the perfect crystal, and any on an element, but not those behind its hull of competing phases."]}}